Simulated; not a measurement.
{"formula": "TiC", "space_group": "Fm-3m", "property": "dilute substitutional solute", "of": {"solute": "Mg", "on_the_site_of": "Ti"}, "method": {"name": "r²SCAN supercell, relaxed in a fixed cell and corrected for its strain", "program": "dft", "known_error": "In pure non-magnetic metals, plain r²SCAN missed 22 measured heats of solution by 0.13 eV on average and up to 0.5, 32 changes of volume by 0.6 Å³ and up to 3.8, with transition metals' the worst, and 18 bindings with a vacancy by 0.07 eV and up to 0.2, and all three heats at saturation were 0.3 to 0.7 eV too high; no compound was checked."}, "notes": ["One atom of Mg took the place of one of Ti in a supercell of 72 atoms that repeats every 9.7 Å, and the atoms were relaxed in the fixed cell.", "No site between the atoms was calculated. Each relaxation kept its starting symmetry, so a lower form with less would have been missed. Zero-point motion and the entropy of vibrations are left out."], "structure": {"cell": {"a": 4.328}, "sites": [["Ti", "4a", 0, 0, 0], ["C", "4b", 0.5, 0.5, 0.5]], "relaxed_in": "r²SCAN", "starting_structure": "a measured one from the Crystallography Open Database"}, "values": {"replaces": "Ti", "heat_of_solution_from_its_element_eV": 2.72, "chemical_potential_of_the_replaced_atom_for_that_heat_from_its_element_eV": -1.96, "heat_of_solution_at_saturation_eV": 2.72, "change_of_volume_Å3_per_solute_atom": 2.6, "strongest_binding_with_a_neighbouring_vacancy_that_is_not_rare_at_that_chemical_potential_eV": 0.99, "that_vacancy_is_of": "C"}, "ground_state": {"method": "r²SCAN", "program": "dft", "energy_above_hull_meV_per_atom": 0, "magnetic_order": "none"}, "notes_on_the_results": {"notes": ["Its heat of solution on Ti is 2.72 eV, counted from hcp Mg (space group P6_3/mmc). That is for the growth of the host that favours the solute most, with a chemical potential, counted from the element at 0 K, of −1.96 eV for Ti, in equilibrium with elemental C. None of the compounds of Mg that were calculated would form first in that growth, so the heat at saturation is the same. The higher that is, the less dissolves there. The other elements' sites weren't calculated, and may be cheaper.", "Relaxing moves the nearest atoms: 6 C by 0.07 Å outwards on average. By the cell's stress and the host's bulk modulus, each atom of Mg would swell the crystal by 2.6 Å³, or 26% of a mean atom's volume. No moment was put on the solute.", "Its binding energy with a vacancy of C at 2.16 Å is 0.99 eV, so they attract. There the Mg, which is on Ti, hardly moves towards the empty site or away. With other neighbours it is −0.22 eV for Ti at 3.06 Å. Each is counted from the solute and the vacancy in cells of their own, with every cell corrected for its strain. A lone vacancy takes 0.71 eV on C and 7.42 eV on Ti, in the growth for which the heat of solution is given. A kind that takes over 0.3 eV more than the cheapest is rare, and its binding doesn't count."]}, "run_times": {"this_property": ["Choice of a supercell: 4 s on 16 vCPUs (Intel Xeon).", "r²SCAN single point, 3 runs (2 atoms, 7,776 k-points): 40 to 48 s each on 4 vCPUs, summing to 2.3 min.", "r²SCAN single point, 10 runs: from 24 s (72 atoms, 3×3×3 k-mesh, spin-polarised) to 4.7 min (71 atoms, 6×6×6 k-mesh) on 16 vCPUs, summing to 18 min.", "r²SCAN relaxation in a fixed cell, 10 runs (3×3×3 k-mesh): from 17 s (72 atoms, 4 steps) to 2.1 min (71 atoms, 6 steps) on 16 vCPUs (AMD EPYC), summing to 7.8 min.", "Together these used 7.0 vCPU-hours.", "Its runs, timed or not, include those on the perfect crystal, but not any shared ones behind its elements' energies and its competing phases."]}}